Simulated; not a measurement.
{"fragment": "CH3CH(CH3)OH", "formula": "C3H8O", "face": "Co(0001)", "about": "Part of a network of reactions for the thermal atomic layer deposition of Co on itself. The slab was cut from the crystal at rev-vdW-DF2's lattice (a = 2.478, c = 4.003 Å), and is 6.0 Å thick, with its lowest 50% of atoms held. It's a magnet in rev-vdW-DF2, with up to 1.7 μB on an atom, and the learned potentials that proposed its structures take no spin. In rev-vdW-DF2's tests of this slab with Cl, CO and an adatom, a finer k-mesh than the energies' moved an energy of adsorption by up to 0.02 eV (1.2%), a wider cell (where the site was the same) by 0.01 eV (0.7%), and more held layers by 0.02 eV (0.9%), where the percentages are of those energies' mean size. r²SCAN+rVV10 makes the clean slab a stronger magnet than rev-vdW-DF2 does (1.80 μB an atom against 1.67), and can stand apart on it: counted from CH₄ and H₂, it puts a C atom 0.67 eV higher, against at most 0.13 on the pure metals without spin.", "method": "Plane-wave PAW DFT. rev-vdW-DF2 made the structures and vibrations, from starts that learned potentials proposed, and r²SCAN+rVV10, optB88-vdW and RPBE are single points on those structures. optB88-vdW is close kin to rev-vdW-DF2, so their agreement shows little, and RPBE has no dispersion, so it binds large fragments too weakly. A star marks what is adsorbed. Each fragment is alone in its cell on a clean face, where a film that grows is crowded and rough. Energies are electronic, with no zero-point energy unless they say so. The slab is Co64, with its lowest 32 atoms held, in a cell of 0.85 nm² by 25 Å, with a dipole correction. Its k-mesh is 2×2 shifted for structures and 3×3 shifted for energies, which are extrapolated from a Gaussian smearing of 0.2 eV. Each energy had a search for lower electronic states. rev-vdW-DF2's also tested for a magnet, and the other methods have spin only where it found one. Free molecules and solids were relaxed in rev-vdW-DF2 too, in cells and meshes of their own, and each method has one cutoff for them and the slab. Atoms count as bonded within 1.22 times the sum of their covalent radii plus 0.1 Å, and hollows of different stacking aren't told apart. Wavenumbers are with the slab held still, so by the reduced mass the stretch of a bond to one of its atoms is too low, by up to about half where that atom is much the lighter.", "search": "The learned potential PET-MAD relaxed 112 starts, which were made by docking it at random sites. It then tried 64 changes to the lowest. Another learned potential relaxed 144 more starts. DFT relaxed 5 of the proposed structures.", "known_errors": ["Against 9 binding energies of H, O and small molecules on Ru, Rh and Ir, derived from measurements, the mean absolute error was 0.33 eV (29% of the mean size) in rev-vdW-DF2, 0.49 (43%) in r²SCAN+rVV10, 0.33 (29%) in optB88-vdW and 0.29 (25%) in RPBE. In rev-vdW-DF2, all of them were too strong. RPBE's error is mostly that of NH₃ and two alkanes, which it binds too weakly or not at all. In rev-vdW-DF2, 7 differences between them of over 0.2 eV (0.61 on average) were 25% off, and 100% had the right sign. So rev-vdW-DF2 missed our pass mark (0.2 eV and 25%, with differences under 50% off and 85% right in sign). Trends between faces are barely tested. No measured case had a halogen, a precursor or a large ligand, or was on Mo or a compound.", "A random 75 early fragments were searched again, about three times as hard and from another seed. In rev-vdW-DF2 that found a state over 0.1 eV lower (3% of a mean formation energy) in 6 of them, by at most 0.8 eV. The larger ones among them had had about 50 to 65 starts on PET-MAD, where later ones have 112."], "adsorption_energy_eV": {"reaction": "CH3CH(CH3)OH(g) → CH3CH(CH3)OH*", "rev-vdW-DF2": -0.7, "r²SCAN+rVV10": -0.85, "optB88-vdW": -0.78, "RPBE": 0.08, "range": "0.93 eV, 154% of their mean size (0.15 eV without RPBE)", "signs": "differ, but only by RPBE's"}, "formation_energy_eV": {"reaction": "3 CH4(g) + H2O(g) → CH3CH(CH3)OH* + 3 H2(g)", "rev-vdW-DF2": 1.43, "r²SCAN+rVV10": 1.53, "optB88-vdW": 1.34, "RPBE": 2.67, "range": "1.33 eV, 76% of their mean size (0.19 eV without RPBE)", "signs": "agree"}, "desorption": {"about": "Whole, by detailed balance with an ideal gas, assuming that every collision sticks with no barrier, on 15 sites a nm². It may react sooner. The adsorbate's atoms vibrate harmonically on a rigid slab, with imaginary modes and those under 50 cm⁻¹ raised to that, which understates the entropy of what is loosely bound.", "°C": [200, 300, 400], "rev-vdW-DF2_zero_point_change_on_adsorbing_eV": 0.02, "free_energy_of_adsorption_at_10_Pa_eV": {"rev-vdW-DF2": [0.52, 0.77, 1.01], "r²SCAN+rVV10": [0.38, 0.63, 0.87], "optB88-vdW": [0.45, 0.69, 0.93]}, "log10_rate_constant_per_s": {"rev-vdW-DF2": [9.6, 10.7, 11.5], "r²SCAN+rVV10": [8.1, 9.5, 10.4], "optB88-vdW": [8.8, 10.1, 10.9], "range": [1.5, 1.2, 1.1]}, "unbound_at_this_structure_or_too_weakly_bound_for_a_rate_in": ["RPBE"]}, "in_rev-vdW-DF2": {"bonded": "O to 1 Co", "bonds_to_the_slab_Å": {"O11–Co(s)": [2.15]}, "own_bonds_Å": {"C1–C5": 1.51, "C5–C7": 1.52, "C5–O11": 1.47}, "bader_charge_e": -0.01, "bader_charges_e": {"C1": 0.02, "C5": 0.43, "C7": 0.02, "O11": -1.06}, "work_function_eV": {"clean": 5.21, "with_it": 4.14}, "d_band_centre_of_the_bonded_atoms_when_clean_eV": -1.39, "moment_of_the_cell_μB": {"clean": 106.89, "with_it": 106.73}, "largest_move_of_a_slab_atom_Å": 0.11, "wavenumbers_cm-1": "47 55 66 84 114 163 220 266 364 379 450 488 780 890 908 924 1063 1084 1151 1222 1303 1340 1359 1369 1417 1424 1443 1448 2823 2904 2937 2982 3002 3016 3022 3523", "poses_and_their_eV_above_it_on_the_structures_mesh": [["O to 1 Co", 0.0], ["O to 1 Co", 0.04]], "structure_Å": "C1 0.00 0.00 3.46; H2 0.56 -0.27 2.55; H3 -0.19 -0.92 4.03; H4 0.63 0.67 4.06; C5 -1.31 0.66 3.10; H6 -1.93 -0.03 2.49; C7 -2.12 1.13 4.30; H8 -2.38 0.27 4.93; H9 -1.54 1.84 4.91; H10 -3.06 1.61 3.98; O11 -0.98 1.82 2.26; H12 -1.71 2.48 2.33; Co(s) -0.89 1.71 0.11"}, "run_times": ["a search for a fragment's poses with the learned potential PET-MAD (76 atoms): 987 s on 16 vCPUs (AMD EPYC).", "relaxations with a learned potential, and not DFT (76 atoms): 29 s on one shared H100.", "rev-vdW-DF2 relaxation of a slab, 6 runs (64 to 76 atoms): 82 to 684 s each on 16 vCPUs (AMD EPYC, Intel Xeon).", "rev-vdW-DF2 single point on a slab, with a search for lower electronic states, 3 runs (64 to 76 atoms): 125 to 431 s each on 16 vCPUs (AMD EPYC, Intel Xeon).", "r²SCAN+rVV10 single point on a slab, with a search for lower electronic states, 2 runs (64 to 76 atoms): 287 to 301 s each on 16 vCPUs (AMD EPYC).", "optB88-vdW single point on a slab, with a search for lower electronic states, 2 runs (64 to 76 atoms): 136 to 147 s each on 16 vCPUs (AMD EPYC).", "RPBE single point on a slab, with a search for lower electronic states, 2 runs (64 to 76 atoms): 103 to 202 s each on 16 vCPUs (AMD EPYC).", "rev-vdW-DF2 force constants of an adsorbate by finite differences in the DFT code, 2 runs (76 atoms): 976 to 2,218 s each on 16 vCPUs (Intel Xeon)."]}